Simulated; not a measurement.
{"formula": "Rb3PbGe2Cl9", "space_group": "P-3m1", "property": "Bader charges", "method": {"name": "r²SCAN+rVV10, with Bader's analysis of the density", "program": "our DFT code", "known_error": "In our tests on over 100 crystals, our DFT code's and VASP's mean charges of an element differed by 0.01 e in the median, and by about 0.3 e at most, in perchlorates, where our DFT code's match a calculation with all the electrons."}, "notes": ["A Bader charge is not an oxidation state: in a salt it's usually smaller, and in an alloy it also counts how the atoms share the space.", "Our own script averages the atoms' charges, and gives any maximum of the density on a bond between two like atoms of a non-metal or metalloid to those atoms.", "The values leave out spin–orbit coupling.", "The remaining notes are on the crystal's structure and ground state.", "Without spin–orbit coupling, the gap in r²SCAN+rVV10 of a compound of Pb, Bi or Po can be far wider than the real one, as it is in PbTe and Bi₂Te₃.", "With spin–orbit coupling a gap in r²SCAN+rVV10 is usually too narrow, so it needn't be nearer the real one than the gap without."], "values": {"mean_charges_e": {"Rb": 0.9, "Pb": 1.29, "Ge": 1.19, "Cl": -0.71}, "mean_basin_volumes_Å3": {"Rb": 31.7, "Pb": 22.6, "Ge": 15.2, "Cl": 33.8}}, "structure": {"cell": {"a": 7.495, "c": 9.353}, "sites": [["Rb", "1a", 0, 0, 0], ["Rb", "2d", "1/3", "2/3", 0.3052], ["Pb", "1b", 0, 0, 0.5], ["Ge", "2d", "1/3", "2/3", 0.8404], ["Cl", "3e", 0.5, 0, 0], ["Cl", "6i", 0.1721, 0.8279, 0.6805]], "relaxed_in": "r²SCAN+rVV10", "starting_structure": "a calculated one from the Alexandria database"}, "ground_state": {"method": "r²SCAN+rVV10", "program": "our DFT code", "energy_above_hull_meV_per_atom": 64, "magnetic_order": "none"}, "run_times": {"this_property": ["Our DFT code, r²SCAN+rVV10 single point with Bader charges (15 atoms, 100 k-points): 46 s on 4 vCPUs (Intel Xeon)."]}}